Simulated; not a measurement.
{"material": "amorphous SiO₂/largely crystalline HfO₂ with an oxide layer of 75% Y and 25% Li", "family": "dipole layers between amorphous silica and largely crystalline hafnia", "design": {"dopant": "Li", "codopant": "Y", "share": 75}, "added_cations_1e14_per_cm2": {"Li": 1.81, "Y": 5.44}, "method": "Learned potentials made this structure. NEP89 quenched the two films, and PET-MAD relaxed them, and then, with every mass set to 25 u, melted the middle of the stack at 5000 K, held it at 3200 K for 4.5 ps, cooled it to 1400 K in 9 ps and then to 100 K, and relaxed it. r²SCAN at 500 eV (PAW, Γ point, dipole correction) then relaxed it for up to 12 steps, towards 0.12 eV/Å. Atoms tagged 0 stayed where the potentials put them, and those tagged 2 moved as one body. The undoped stacks' and crystalline oxides' values were calculated beforehand in the DFT code, with the same PAW files. A threshold shift is the vacuum step of a blank, which is the same stack with a layer of HfO₂, less this stack's.", "check_against_measurements": "This method missed its check: for six elements, differences between mean shifts were 0.32 V off, where 0.25 was allowed and predicting no change gives 0.44. That supports a large change's direction, and not its size. The other quantities are unchecked. No measured shift was compared for Li. Measured with Y alone, in other stacks: −0.14 V for 0.1 nm of its oxide, and −0.22 V for 0.7 nm (Zheng et al., IEEE Transactions on Electron Devices, 2022).", "limits": "There is no silicon channel, gate metal or fixed charge, and the layer was put at the interface by hand. The potentials have no explicit long-range electrostatics. PET-MAD's energies favour large dipoles more than r²SCAN's do, so it probably exaggerates differences between layers. The slab's free faces can set its gap. The melt's height is fixed by an assumed volume for each oxide, which the added thickness mostly repeats.", "note": "This is one small glass. Its step scatters from glass to glass by 0.6 to 1.2 V, depending on the layer, so only the mean of many is a prediction. A state's shares are as the DFT code divides it among the atoms, and another division would give other shares.", "zero_of_the_shifts": "The blank only adds HfO₂ to HfO₂, which should shift nothing, yet its vacuum step lies 0.26 ± 0.05 V from that of the stack with no layer, for an unknown cause. So the zero of these shifts is unsure by about that much, and those from the blank were mostly more negative than the measured ones.", "threshold_shift_of_all_cells_V": {"mean": -0.529, "standard_error": 0.073, "cells": 128, "mean_from_the_stack_with_no_layer": -0.265}, "r2SCAN": {"vacuum_step_hafnia_less_silica_eV": -1.077, "slab_gap_eV": 4.291, "highest_filled_state_shares": {"O": 0.94, "Si": 0.0, "Hf": 0.04, "Li": 0.0, "Y": 0.02}, "lowest_empty_state_shares": {"O": 0.41, "Si": 0.0, "Hf": 0.58, "Li": 0.0, "Y": 0.01}, "threshold_shift_V": -0.416, "largest_force_left_eV_per_angstrom": 0.098, "dopants": {"Li": {"effective_coordination_number": 2.58, "oxygen_bond_angstrom": 1.955, "share_of_its_oxygens_on_Si": 1.0, "share_of_its_oxygens_on_Hf": 0.0}, "Y": {"effective_coordination_number": 5.23, "oxygen_bond_angstrom": 2.262, "share_of_its_oxygens_on_Si": 0.35, "share_of_its_oxygens_on_Hf": 0.7}}, "Si_O_Si_bridges": 43, "oxygens_on_one_Si": 10, "O_O_bonds": 0}, "HSE06_on_that_structure": {"vacuum_step_hafnia_less_silica_eV": -1.184, "slab_gap_eV": 5.298}, "structure_from_the_learned_potentials": {"cell_angstrom": [10.5, 10.5, 29.0], "elements": "O Si Si O O Si Si O O Si O O Si O O O O O Si O O O O O O O O O Si O O Si O O O Si Si O O O Si O O O Si O O Si O O Si Si Si O Si O O O O Si O O Si Si Si O Si Si O O O O Hf Hf O Hf Hf O O O Hf Hf O O O O O O O O O O Hf O O O Hf Hf Hf O O O O O O Hf O Hf O O O O O O O O O Hf Hf Hf O O O Hf O O O Hf O O Hf Hf Hf O O Hf O O Hf O O Hf O Hf Li O Y Y Y O O O O Y O O Y O O O Y Li", "tags": "100010111110100100110000101010101110111100001000010111000110101000100110121112112212122212122221121221112221121211222221211111121211212222111122111111111111111111", "positions_angstrom": [[0.158, 10.216, 10.49], [2.773, 7.508, 6.244], [5.548, 6.995, 7.048], [3.584, 1.217, 7.989], [2.081, 1.593, 10.403], [3.217, 6.475, 8.755], [8.98, 5.568, 10.423], [6.234, 4.957, 13.32], [4.317, 0.227, 10.236], [7.681, 3.122, 16.547], [8.597, 2.367, 9.34], [2.497, 7.604, 7.844], [4.637, 10.261, 11.758], [8.548, 8.969, 6.086], [0.393, 4.509, 6.823], [10.439, 8.722, 12.661], [6.854, 7.806, 7.56], [10.115, 5.268, 9.186], [3.44, 1.445, 9.587], [4.775, 8.606, 11.64], [9.142, 8.653, 8.657], [6.147, 5.694, 6.287], [2.276, 0.732, 5.857], [8.913, 0.657, 7.623], [9.221, 6.62, 11.736], [10.33, 0.14, 5.479], [1.228, 2.125, 14.137], [8.212, 4.478, 7.53], [0.837, 8.888, 11.303], [4.796, 1.503, 5.707], [8.978, 4.132, 11.32], [2.027, 4.667, 6.777], [3.15, 6.808, 10.308], [7.571, 4.369, 17.652], [4.151, 2.868, 9.965], [0.05, 9.358, 9.077], [5.445, 3.785, 9.794], [3.614, 0.367, 12.837], [6.118, 0.272, 12.186], [2.275, 8.565, 11.972], [6.69, 4.342, 6.987], [7.545, 0.778, 5.363], [4.416, 7.71, 6.092], [2.776, 3.269, 6.367], [7.533, 0.123, 11.448], [5.593, 3.934, 8.13], [2.401, 5.958, 5.809], [9.656, 5.201, 7.638], [9.346, 6.672, 7.027], [8.373, 1.492, 11.823], [8.824, 0.057, 6.091], [4.86, 5.01, 12.469], [8.961, 8.036, 12.549], [0.734, 8.05, 9.91], [1.202, 10.078, 6.184], [2.55, 5.073, 8.265], [4.798, 6.534, 8.409], [7.612, 5.959, 9.775], [5.138, 5.072, 10.797], [6.364, 1.635, 6.12], [6.606, 3.03, 10.631], [6.475, 1.238, 7.702], [8.195, 2.8, 10.849], [3.366, 1.736, 6.474], [7.773, 1.135, 8.686], [0.888, 9.844, 7.775], [3.522, 7.568, 11.681], [8.456, 7.984, 7.352], [6.737, 3.186, 5.875], [3.973, 6.403, 12.718], [7.356, 0.104, 9.837], [1.851, 8.677, 5.591], [4.781, 3.414, 19.504], [4.576, 2.144, 23.211], [6.295, 7.307, 19.637], [8.071, 3.34, 19.487], [1.219, 8.464, 19.444], [2.824, 0.996, 23.635], [2.117, 8.502, 15.144], [9.654, 2.05, 19.705], [2.822, 10.062, 22.108], [6.328, 10.06, 22.106], [1.306, 4.206, 17.712], [4.575, 3.397, 21.629], [8.211, 9.982, 17.888], [6.327, 8.688, 23.576], [9.825, 8.686, 23.587], [8.086, 8.649, 21.625], [6.281, 2.503, 16.082], [2.823, 6.248, 23.637], [6.305, 9.845, 19.922], [4.575, 0.673, 21.82], [9.823, 4.807, 22.112], [8.075, 5.925, 21.817], [6.326, 0.995, 23.634], [2.827, 9.781, 19.93], [7.913, 8.698, 19.494], [4.575, 7.395, 23.208], [2.792, 5.728, 18.036], [1.067, 8.649, 21.625], [8.077, 3.399, 21.628], [9.856, 9.498, 19.898], [0.138, 1.428, 16.538], [6.433, 2.164, 19.492], [1.074, 0.676, 21.819], [2.822, 4.808, 22.114], [4.574, 5.922, 21.822], [0.892, 3.427, 19.531], [6.422, 4.686, 19.968], [6.326, 3.437, 23.582], [4.51, 9.756, 17.967], [8.077, 0.676, 21.816], [1.085, 9.771, 17.924], [0.924, 7.052, 18.012], [1.074, 3.398, 21.632], [2.821, 8.688, 23.576], [6.325, 6.247, 23.635], [8.077, 2.143, 23.21], [6.325, 4.809, 22.111], [6.363, 6.077, 17.973], [4.576, 8.647, 21.625], [9.947, 8.787, 15.822], [2.793, 4.341, 19.916], [9.96, 0.677, 18.25], [2.91, 7.21, 19.574], [4.189, 1.941, 18.317], [9.763, 4.604, 19.976], [8.076, 7.395, 23.207], [10.312, 5.694, 15.083], [9.821, 3.435, 23.586], [0.846, 7.182, 15.952], [2.839, 0.513, 18.109], [1.072, 7.396, 23.209], [4.66, 4.773, 18.019], [9.822, 6.243, 23.637], [9.825, 10.057, 22.11], [9.825, 0.992, 23.637], [1.072, 5.924, 21.821], [4.594, 8.408, 19.478], [8.12, 7.401, 17.964], [6.99, 6.504, 15.969], [7.973, 8.372, 16.125], [2.825, 3.438, 23.587], [1.074, 2.142, 23.214], [6.057, 6.742, 10.008], [8.31, 2.053, 17.62], [0.455, 3.511, 15.677], [4.2, 8.786, 15.958], [1.101, 10.492, 15.168], [4.018, 3.72, 12.948], [8.288, 7.708, 13.971], [2.537, 6.043, 16.139], [8.681, 3.558, 15.362], [6.235, 0.759, 17.712], [4.654, 7.263, 17.61], [8.095, 9.156, 11.784], [8.105, 5.512, 14.325], [6.345, 9.492, 15.928], [1.412, 1.613, 18.966], [3.023, 0.281, 16.138], [2.555, 2.199, 12.434], [5.422, 3.217, 14.429]]}, "structure_after_r2SCAN": {"cell_angstrom": [10.5, 10.5, 29.0], "elements": "O Si Si O O Si Si O O Si O O Si O O O O O Si O O O O O O O O O Si O O Si O O O Si Si O O O Si O O O Si O O Si O O Si Si Si O Si O O O O Si O O Si Si Si O Si Si O O O O Hf Hf O Hf Hf O O O Hf Hf O O O O O O O O O O Hf O O O Hf Hf Hf O O O O O O Hf O Hf O O O O O O O O O Hf Hf Hf O O O Hf O O O Hf O O Hf Hf Hf O O Hf O O Hf O O Hf O Hf Li O Y Y Y O O O O Y O O Y O O O Y Li", "tags": "100010111110100100110000101010101110111100001000010111000110101000100110121112112212122212122221121221112221121211222221211111121211212222111122111111111111111111", "positions_angstrom": [[0.128, 10.203, 10.494], [2.773, 7.508, 6.244], [5.548, 6.995, 7.048], [3.584, 1.217, 7.989], [2.069, 1.428, 10.294], [3.217, 6.475, 8.755], [8.961, 5.55, 10.376], [6.145, 4.794, 13.18], [4.42, 0.207, 10.177], [7.601, 2.811, 16.158], [8.571, 2.384, 9.34], [2.497, 7.604, 7.844], [4.68, 10.243, 11.71], [8.548, 8.969, 6.086], [0.393, 4.509, 6.823], [10.453, 8.68, 12.635], [6.854, 7.806, 7.56], [10.115, 5.268, 9.186], [3.47, 1.384, 9.567], [4.789, 8.585, 11.602], [9.142, 8.653, 8.657], [6.147, 5.694, 6.287], [2.276, 0.732, 5.857], [8.913, 0.657, 7.623], [9.314, 6.638, 11.577], [10.33, 0.14, 5.479], [1.1, 1.853, 13.824], [8.212, 4.478, 7.53], [0.843, 8.882, 11.27], [4.796, 1.503, 5.707], [8.914, 4.145, 11.334], [2.027, 4.667, 6.777], [3.12, 6.802, 10.303], [7.486, 4.061, 17.249], [4.109, 2.834, 9.97], [0.05, 9.358, 9.077], [5.399, 3.762, 9.781], [3.625, 0.361, 12.731], [6.151, 0.227, 12.194], [2.29, 8.604, 11.923], [6.69, 4.342, 6.987], [7.545, 0.778, 5.363], [4.416, 7.71, 6.092], [2.776, 3.269, 6.367], [7.556, 0.121, 11.437], [5.593, 3.934, 8.13], [2.401, 5.958, 5.809], [9.656, 5.201, 7.638], [9.346, 6.672, 7.027], [8.367, 1.504, 11.815], [8.824, 0.057, 6.091], [4.754, 4.969, 12.408], [8.973, 7.986, 12.439], [0.758, 8.052, 9.876], [1.202, 10.078, 6.184], [2.55, 5.073, 8.265], [4.798, 6.534, 8.409], [7.571, 5.905, 9.762], [5.049, 5.056, 10.742], [6.364, 1.635, 6.12], [6.558, 3.017, 10.63], [6.475, 1.238, 7.702], [8.147, 2.804, 10.846], [3.366, 1.736, 6.474], [7.773, 1.135, 8.686], [0.888, 9.844, 7.775], [3.518, 7.576, 11.656], [8.456, 7.984, 7.352], [6.737, 3.186, 5.875], [3.963, 6.413, 12.696], [7.361, 0.106, 9.831], [1.851, 8.677, 5.591], [4.717, 3.109, 19.099], [4.509, 1.814, 22.804], [6.215, 7.004, 19.238], [8.006, 3.033, 19.08], [1.16, 8.159, 19.05], [2.758, 0.666, 23.229], [2.084, 8.188, 14.81], [9.579, 1.735, 19.314], [2.755, 9.731, 21.701], [6.261, 9.73, 21.7], [1.233, 3.871, 17.333], [4.508, 3.067, 21.223], [8.147, 9.662, 17.512], [6.26, 8.357, 23.17], [9.758, 8.356, 23.181], [8.019, 8.319, 21.218], [6.195, 2.2, 15.708], [2.756, 5.918, 23.23], [6.231, 9.536, 19.519], [4.508, 0.342, 21.414], [9.756, 4.476, 21.706], [8.008, 5.595, 21.41], [6.259, 0.665, 23.228], [2.759, 9.469, 19.534], [7.844, 8.387, 19.118], [4.508, 7.064, 22.801], [2.725, 5.409, 17.653], [1.0, 8.318, 21.218], [8.01, 3.069, 21.221], [9.798, 9.197, 19.508], [0.079, 1.124, 16.179], [6.367, 1.866, 19.091], [1.007, 0.346, 21.412], [2.755, 4.478, 21.708], [4.507, 5.592, 21.415], [0.822, 3.095, 19.138], [6.358, 4.377, 19.566], [6.26, 3.106, 23.176], [4.43, 9.454, 17.578], [8.01, 0.345, 21.409], [1.033, 9.446, 17.52], [0.878, 6.724, 17.637], [1.007, 3.067, 21.225], [2.754, 8.358, 23.169], [6.258, 5.917, 23.228], [8.01, 1.812, 22.803], [6.258, 4.479, 21.705], [6.287, 5.78, 17.578], [4.509, 8.317, 21.218], [9.904, 8.497, 15.505], [2.73, 4.03, 19.513], [9.902, 0.362, 17.872], [2.847, 6.901, 19.188], [4.118, 1.631, 17.934], [9.692, 4.283, 19.568], [8.01, 7.064, 22.801], [10.245, 5.422, 14.716], [9.754, 3.104, 23.179], [0.81, 6.88, 15.596], [2.77, 0.206, 17.715], [1.005, 7.065, 22.802], [4.599, 4.46, 17.614], [9.755, 5.913, 23.23], [9.758, 9.726, 21.703], [9.758, 0.661, 23.23], [1.006, 5.593, 21.414], [4.519, 8.094, 19.078], [8.102, 7.072, 17.634], [6.937, 6.255, 15.644], [7.933, 8.124, 15.842], [2.758, 3.107, 23.18], [1.007, 1.812, 22.807], [6.026, 6.693, 10.003], [8.244, 1.742, 17.217], [0.356, 3.224, 15.332], [4.165, 8.506, 15.575], [1.024, 10.171, 14.806], [3.847, 3.726, 12.869], [8.192, 7.524, 13.747], [2.439, 5.67, 15.754], [8.588, 3.279, 14.975], [6.153, 0.453, 17.336], [4.566, 6.955, 17.213], [8.155, 9.165, 11.726], [8.088, 5.282, 14.023], [6.296, 9.229, 15.603], [1.332, 1.276, 18.599], [2.952, -0.01, 15.756], [2.486, 2.143, 12.287], [5.277, 3.069, 14.241]]}, "run_times": ["melt and quench of 2 cells with the learned potential PET-MAD, 64 runs (162 atoms): 1,920 to 5,790 s each on 4 vCPUs (AMD EPYC, Intel Xeon).", "r²SCAN relaxation, 128 runs (162 atoms): 92 to 1,271 s each on 16 vCPUs (AMD EPYC, Intel Xeon).", "HSE06 single point, 4 runs (162 atoms): 438 to 804 s each on 16 vCPUs (AMD EPYC, Intel Xeon)."]}